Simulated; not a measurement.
{"formula": "ScVO4", "space_group": "I4_1/amd", "property": "point defect", "of": {"defect": "Mg on Sc's site"}, "method": {"name": "r²SCAN supercell at one k-point, searched from several starting structures in PBEsol, relaxed in VASP, given its energies by single points in our DFT code, corrected for its size, and set against HSE06's band edges, with VASP's changes of energy in a larger supercell of 192 atoms", "program": "VASP 6.6.1 for the supercells' structures, with our DFT code for their energies, our DFT code for the band edges and the permittivity, and pydefect 0.10.1 for the correction", "known_error": "Twenty-four acceptors' levels were 0.26 eV from measured ones on average, and mostly too deep; formation energies were 0.5 eV off for Schottky and Frenkel pairs, nearly all in halides, and a like calculation of neutral oxygen vacancies was 0.8 eV off; those tests had no larger supercell, with which 21 acceptors' error fell from 0.22 to 0.16 eV. All those tests but the oxygen vacancies' had VASP's energies for the supercells, and not our DFT code's. The cells weren't relaxed again in our DFT code, which would usually change the energies only slightly."}, "notes": ["Charges from +1 to −1 were calculated, in a supercell of 72 atoms whose images lie 9.6 Å apart. There, at one mean-value k-point, away from Γ, VASP relaxed 13 defect structures with PBEsol, and then, with r²SCAN, the best at each charge that the defect held. A relaxation stops, often at its first step in the second functional, once it is predicted to gain under 4 meV more in the first or 8 meV in the second, and that gain is counted. One that runs out of steps may have up to 50 meV left. The size correction (after Kumagai and Oba) uses a static permittivity of 13 to 28 by axis.", "This Mg has no valence electron left to give once the defect's charge is −1, so at +1 the further holes are on the host's atoms, some of which may have formed a new bond. Only the nearest neighbours are listed, so longer bonds may be left out. In such a compound of V, HSE06's gap may be too wide as well as too narrow, and the levels' depths err with it. The edges' error also passes into the formation energies of charged states, and of those with a shallow or localised carrier.", "The remaining notes are on the crystal's structure and ground state.", "In our tests on thirteen oxides of pentavalent V, the gap in r²SCAN was from 13% narrower than the measured one to 30% wider, and more often wider."], "structure": {"origin_choice": 2, "cell": {"a": 6.781, "c": 6.116}, "sites": [["Sc", "4a", 0, 0.75, 0.125], ["V", "4b", 0, 0.25, 0.375], ["O", "16h", 0, 0.0571, 0.197]], "relaxed_in": "r²SCAN", "starting_structure": "a measured one from the Crystallography Open Database"}, "values": {"host_band_gap_eV": 4.16, "stable_charges": [1, -1], "transition_levels": [{"charges": "+1/-1", "above_valence_band_eV": 0.91, "below_conduction_band_eV": 3.25}], "formation_energy_with_fermi_level_at_valence_band_top_eV": {"+1": null, "-1": 3.19}, "formation_energy_with_fermi_level_in_mid_gap_eV": 1.11, "growth_for_these_energies": {"favours_the_defect": "most", "chemical_potentials_from_elements_at_0_K_eV": {"Mg": -5.2, "Sc": -8.18}, "in_equilibrium_with": ["O₂ gas at 1000 K and 1 bar", "solid Mg₂V₂O₇ from the Materials Project"]}}, "ground_state": {"method": "r²SCAN", "program": "our DFT code", "energy_above_hull_meV_per_atom": 0, "magnetic_order": "none"}, "notes_on_the_results": {"notes": ["Aligned by the mean electrostatic potential, HSE06's valence-band top lies 0.65 eV below r²SCAN's, and its conduction-band bottom 0.53 eV above r²SCAN's, whose gap is 2.99 eV with the supercell's settings. Unless it is said below, a deep level stays put while those edges move, so its depth changes by that edge's shift.", "The formation energies and levels are from single points in our DFT code with r²SCAN, at the same k-point, on the structures that VASP relaxed: the perfect cell's and the defect's at charges of +1 and −1, and also as the trapped hole distorts it. The elements' energies are our DFT code's too, as the chemical potentials are. The structures, the spins, the orbitals that decide which states count, the changes in the larger supercell and the relaxation that follows a capture are VASP's. So are r²SCAN's own gap and band edges above.", "With r²SCAN, VASP also relaxed the states that are stable or nearly so in a larger supercell, of 192 atoms whose images lie 13.6 Å apart, and corrected them likewise. That changed their energies by +0.06 eV at +1, −0.04 eV at 0 with the hole trapped and +0.01 eV at −1. The results include those changes, while the structures, the relaxation that follows a capture and any other state's energy are the first cell's. Counting from the valence-band top, the first cell alone gave (+1/−1) at 0.94 eV.", "The level (+1/−1) takes more than one electron at once (negative U), and there the charge 0 lies 0.23 eV higher with its hole self-trapped (and its self-interaction taken out).", "At a charge of −1, it has 8 O at 2.10 to 2.49 Å, where Sc had 8 O at 2.13 to 2.36 Å. At a charge of +1, it has 6 O at 2.00 to 2.18 Å, where Sc had 8 O at 2.13 to 2.36 Å (of which 2 O are now 2.62 to 3.01 Å away), and lies 0.4 Å off the site, and one O atom has moved 1.0 Å off its site.", "The following capture's numbers are only for information, and aren't settled, since one of its two states is never stable. At a charge of 0 the defect can capture an electron from the conduction-band bottom, which frees 3.48 eV. The atoms then move, by 2.1 amu^½ Å in mass-weighted distance, and give 0.66 eV to phonons, so the emission peaks at 2.82 eV. Of that relaxation, 0.27 eV is the correction for the cell's size, mostly for the ions' polarisation beyond it. The motion and its forces are only those within the cell. By the forces that set off that motion, the phonons' mean energy is 70 meV, and so the Huang–Rhys factor is 9.5. That makes the band 0.51 eV wide at half its height in the cold, and 0.54 eV at 300 K. The two states' parabolas cross 3.0 eV up, which is the classical barrier to capture without light. Any error in HSE06's gap passes into these energies. This capture is at the level (0/−1), 0.68 eV above the valence-band top and 3.48 eV below the conduction-band bottom. That isn't among the levels above, since the state at a charge of 0 misses being stable by 0.23 eV where it comes nearest. In that state the hole traps itself. 46% of its orbital is on one O, with 28% on another O nearby. The first O's bond to V, of 1.70 Å, lengthens by 0.04 Å, its bond to Sc, of 2.09 Å, lengthens by 0.05 Å, and its bond to Mg, of 2.43 Å, lengthens by 0.36 Å. The O moves 0.18 Å relative to those neighbours.", "With the Fermi level at the valence-band top, the formation energy is 2.51 eV at a charge of 0. By these runs that charge is never stable.", "O₂ is taken as no richer than at 1000 K and 1 bar, and all else is at 0 K. With the Fermi level less than 0.97 eV below the conduction-band bottom its energy is below zero, so it would form until it had pushed the Fermi level back.", "With two or more holes, this defect may have a lower structure than the search found, since two O atoms can then bond, and not every pair was tried. So the values that this is likeliest to change aren't given, and the others are for the structures that were found."]}, "run_times": {"this_property": ["Our DFT code, r²SCAN single point, 5 runs: from 4 s (12 atoms, 4×4×4 k-mesh) to 27 s (72 atoms, 1 k-point) on 4 vCPUs (Intel Xeon), summing to 99 s.", "Our DFT code, HSE06 single point (12 atoms, 32 k-points): 7 s on 16 vCPUs (AMD EPYC).", "Our DFT code, r²SCAN single point with band energies, 2 runs (12 atoms, 5×5×5 k-mesh): 4 s (bands at 4 k-points) and 27 s (bands at 16 k-points) on 4 vCPUs (Intel Xeon).", "Our DFT code, r²SCAN DFPT Γ-point phonons, permittivity and Born charges with their ground state (12 atoms, 4×4×4 k-mesh, further k-points of its own for the field's response): 4 s on one H100 GPU.", "pydefect, finite-size charge corrections, 23 runs: 2 to 4 s each on 4 vCPUs, summing to 59 s.", "Its runs, timed or not, include those on the perfect crystal, and any on an element, but not those behind its hull of competing phases."]}}